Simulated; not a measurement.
{"formula": "V2O3", "space_group": "C2/c", "property": "magnetic ground state among collinear orders", "method": {"name": "r²SCAN+U (U = 1 eV on V)", "program": "dft", "known_error": "On oxides and halides with a U in our tests, it told rightly whether a magnet has a net moment or is an antiferromagnet in 158 of 184, missed measured ordered moments by 0.3 μB on average, and gave an order to 10 of 11 that really have none."}, "notes": ["The moments are spins alone, and a site's is that within a sphere whose radius is about 0.4 of its atom's shortest bond.", "In our tests on oxides, the gap in r²SCAN with a U missed measured ones by 0.5 eV on average, and was about as often too wide as too narrow."], "caution": "Some of these results are doubtful; see the notes after them.", "values": {"magnetic_order": "antiferromagnetic", "kind_of_order_is_decided_in_this_method": false, "net_moment_μB_per_formula_unit": 0.0, "site_moments_μB": {"V": [1.46, -1.46]}, "list_of_orders": [{"order": "spins opposed in all of the V–V pairs at 2.79 Å, 2/3 at 2.95 Å and 1/3 at 3.72 Å", "energy_meV_per_magnetic_atom": -1.9}, {"order": "spins opposed in all of the V–V pairs at 2.79 Å, all at 2.95 Å and none at 3.72 Å", "energy_meV_per_magnetic_atom": -1.9}, {"order": "spins opposed in all of the V–V pairs at 2.79 Å, 1/3 at 2.95 Å and 2/3 at 3.72 Å", "energy_meV_per_magnetic_atom": -0.5}, {"order": "parallel spins", "energy_meV_per_magnetic_atom": 0}, {"order": "the ground state's order (spins opposed in none of the V–V pairs at 2.79 Å, 2/3 at 2.95 Å and 2/3 at 3.72 Å)", "energy_meV_per_magnetic_atom": 1.0}]}, "structure": {"cell": {"a": 8.631, "b": 5.074, "c": 5.545, "beta": 123.34}, "sites": [["V", "8f", 0.0955, 0.2469, 0.0482], ["O", "4e", 0, 0.0696, 0.25], ["O", "8f", 0.1527, 0.4, 0.7579]], "relaxed_in": "r²SCAN+U (U = 1 eV on V)", "starting_structure": "a measured one from the Crystallography Open Database"}, "measured": ["The measured magnetic order is antiferromagnetic, in alternating ferromagnetic layers normal to the 5.0 Å axis, at 77 K, by neutron diffraction, on a powder and single crystals (Moon, Journal of Applied Physics, 1970).", "The measured ordered moment of its V atoms is 1.2 μB, at a low temperature, by neutron diffraction, on a powder and single crystals (Moon, Journal of Applied Physics, 1970).", "A real order can be non-collinear, or repeat over a longer distance than any of the few arrangements that are calculated.", "An ordered moment that is measured by neutrons includes the orbital part, and in an antiferromagnet is lowered by zero-point fluctuations of the spins, while a calculated one is the spin within a sphere."], "ground_state": {"method": "r²SCAN+U", "program": "dft", "energy_above_hull_meV_per_atom": 0}, "notes_on_the_results": {"notes": ["By their coarse meshes of k-points, the list's energies can be several meV off.", "The magnetic order is undecided, since the states that were compared may fill their orbitals differently. The values are for the one that ends lowest. Spins are parallel out to 2.77 Å, and opposed in all of the V–V pairs at 2.88 Å and in all at 2.94 Å. The spins form alternating (010) layers, 2.5 Å apart.", "This is the lowest state found from 13 collinear starts. The list's distances and energies, per V, are from rougher runs with fewer k-points, on the structure relaxed from parallel spins. With the two compared states relaxed and with the full k-points, this state lies 28 meV per V below parallel spins. The order that is lowest in the list was relaxed too, and ended clearly higher. The list leaves out further states, from +1.3 up. In the list, the state at 0 is a metal.", "This order ends lower than in the list, after a relaxation that strains the crystal by up to 2.5% and shifts atoms by up to 0.07 Å.", "This order drops a symmetry axis through the V ions, whose partly filled d level can then take a filling of its orbitals that parallel spins may have missed. So its difference from parallel spins may not be a coupling of the spins, and the order is in doubt.", "The electrons with a U may settle in several states, and this is the lowest that a search found in this cell. The orbitals with a U have less symmetry than the starting structure, and the atoms were free to follow."]}}